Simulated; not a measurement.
{"formula": "Cu3In2(PO4)4", "space_group": "P2_1/c", "property": "band gap and magnetic moments under pressure", "method": {"name": "r²SCAN, from cells of slightly less and more volume with the shape and atoms relaxed, at 0 K", "program": "dft", "known_error": "In our tests of r²SCAN on nine mostly stiff crystals without moments, the gap's dE/d ln V was on average 1.0 eV from the measured one and its dE/dP 7 meV per GPa, though a soft crystal's error per GPa can be many times that, and those tests say nothing of a magnet's slopes."}, "notes": ["The remaining notes are on the crystal's structure and ground state.", "r²SCAN can choose the wrong magnetic order, or give one to a crystal that really has none."], "caution": "The crystal's structure or ground state is in some doubt; see the notes after the results.", "values": {"gap_slope_with_pressure_meV_per_GPa": -11.8, "gap_slope_with_log_volume_eV": 1.09, "least_direct_gap_slope_with_log_volume_eV": 1.29, "log_moment_slope_with_log_volume": -0.03, "hydrostatic_bulk_modulus_GPa": 92.1}, "structure": {"cell": {"a": 8.94, "b": 8.829, "c": 7.882, "beta": 107.78}, "sites": [["Cu", "2a", 0, 0, 0], ["Cu", "4e", 0.4053, 0.1277, 0.388], ["In", "4e", 0.2444, 0.5005, 0.2464], ["P", "4e", 0.0866, 0.1883, 0.356], ["P", "4e", 0.4011, 0.6623, 0.6589], ["O", "4e", 0.061, 0.6396, 0.1035], ["O", "4e", 0.0872, 0.1354, 0.8428], ["O", "4e", 0.1109, 0.1262, 0.1867], ["O", "4e", 0.2375, 0.1335, 0.5071], ["O", "4e", 0.268, 0.6105, 0.5003], ["O", "4e", 0.4045, 0.6622, 0.19], ["O", "4e", 0.4053, 0.5843, 0.833], ["O", "4e", 0.4366, 0.1474, 0.8805]], "relaxed_in": "r²SCAN", "starting_structure": "a measured one from the Crystallography Open Database"}, "ground_state": {"method": "r²SCAN", "program": "dft", "energy_above_hull_meV_per_atom": 2, "band_gap_eV": 1.28, "magnetic_order": "antiferromagnetic"}, "notes_on_the_results": {"notes": ["With 2% less and more volume (steps of 0.02 in ln V), and the shape and atoms relaxed, in the same magnetic order, the pressure changes by +1.91 and −1.77 GPa, which is a bulk modulus of 92.1 GPa. Each 1% of volume changes a by 0.44%, b by 0.11% and c by 0.43%, and the angles too.", "The r²SCAN gap changes by −25 meV when squeezed and by +19 meV when stretched, so dE/d ln V is 1.09 eV and dE/dP is −11.8 meV per GPa.", "The least direct gap changes by −29 meV when squeezed and by +22 meV when stretched, so its dE/d ln V is 1.29 eV and its dE/dP is −14.0 meV per GPa.", "The integral of the spin density's size, which is 0.13 μB per atom, changes by +0.06% when squeezed and by −0.07% when stretched, so d ln m/d ln V is −0.03.", "The remaining notes are on the crystal's structure and ground state.", "Without a U, the gap in r²SCAN of a compound with moments on an open d shell can be several times too narrow."]}, "run_times": {"this_property": ["r²SCAN relaxation in a fixed cell, 7 runs (50 atoms, 72 k-points, spin-polarised): from 2.0 min (2 steps) to 3.8 min (6 steps) on 16 vCPUs (AMD EPYC), summing to 20 min.", "r²SCAN single point with band energies, 3 runs (50 atoms, 72 k-points, bands at 68 k-points, spin-polarised): 88 to 96 s each on 16 vCPUs (AMD EPYC), summing to 4.7 min.", "Together these used 6.6 vCPU-hours."]}}